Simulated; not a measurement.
{"formula": "ZnMoTeO6", "space_group": "P2_12_12", "property": "point defect", "of": {"defect": "Nb on Mo's site"}, "method": {"name": "HSE06 supercell at one k-point, with the atoms held where r²SCAN+rVV10 left them after a search in PBEsol, and corrected for its size", "program": "VASP 6.6.1, with our DFT code for the band gap and the permittivities, and pydefect 0.10.1 for the correction", "known_error": "Only two deep acceptors' levels were checked, which were 0.06 and 0.13 eV deeper than measured."}, "notes": ["Charges from +1 to −1 were calculated, in a supercell of 72 atoms whose images lie 10.3 Å apart. There, at one mean-value k-point, away from Γ, VASP relaxed nine defect structures with PBEsol, and then, with r²SCAN+rVV10, the best at each charge that the defect held. A relaxation stops, often at its first step in the second functional, once it is predicted to gain under 4 meV more in the first or 8 meV in the second, and that gain is counted. One that runs out of steps may have up to 50 meV left. The size correction (after Kumagai and Oba) uses a static permittivity of 7 to 23 by axis.", "Where Nb has a partly filled d or f shell, its levels are less sure, since its structures and spins come from semilocal functionals, and a hybrid too can misplace such a shell.", "This Nb has no valence electron left to give once the defect's charge is −1, so at +1 the further holes are on the host's atoms. Only the nearest neighbours are listed, so longer bonds may be left out.", "In such a compound of Mo, HSE06's gap may be too wide as well as too narrow, and the levels' depths err with it.", "The remaining notes are on the crystal's structure and ground state.", "In a wide-gap oxide of Ti, V, Nb, Ta, Mo or W, the gap in r²SCAN+rVV10 is typically 0 to 15% below the measured edge of absorption, by our tests."], "caution": "Some of these results are doubtful; see the notes after them.", "values": {"host_band_gap_eV": 4.13, "stable_charges": [1, -1], "transition_levels": [{"charges": "+1/-1", "above_valence_band_eV": 1.57, "below_conduction_band_eV": 2.56}]}, "structure": {"cell": {"a": 5.019, "b": 5.241, "c": 8.812}, "sites": [["Zn", "2a", 0, 0, 0.0237], ["Mo", "2b", 0, 0.5, 0.6892], ["Te", "2b", 0, 0.5, 0.2478], ["O", "4c", 0.1523, 0.2845, 0.5721], ["O", "4c", 0.2238, 0.6745, 0.1072], ["O", "4c", 0.2367, 0.1772, 0.2068]], "relaxed_in": "r²SCAN+rVV10", "starting_structure": "a measured one from the Crystallography Open Database"}, "ground_state": {"method": "r²SCAN+rVV10", "program": "our DFT code", "energy_above_hull_meV_per_atom": 13, "magnetic_order": "none"}, "notes_on_the_results": {"notes": ["VASP then ran HSE06 on four of the defect's structures and on the perfect cell, with the atoms held. Those are the states that were stable in r²SCAN or might become so, with any other spin that lay lowest in PBEsol but that neither of the two could hold, and the hybrid hasn't tested any other charge. The valence-band top is the perfect cell's highest level, moved by r²SCAN's step from its k-point to the true top, and the gap of 4.1 eV is HSE06's by our DFT code. These values leave out spin–orbit coupling, which narrows the ground state's gap by 0.03 eV.", "As the Fermi level rises through the gap, the defect's charge goes from +1 to −1. (+1/−1) lies 1.57 eV above the valence-band top and 2.56 eV below the conduction-band bottom. It takes more than one electron at once (negative U), and there the charge 0 lies 0.44 eV higher.", "Counting from the valence-band top, the study from r²SCAN+rVV10's energies, in the same gap, has (+1/−1) at 1.49 eV.", "At a charge of −1, it has 4 O at 1.80 to 1.97 Å, where Mo had 4 O at 1.71 to 1.86 Å. At a charge of +1, it has 4 O at 1.75 to 2.00 Å, where Mo had 4 O at 1.71 to 1.86 Å, and lies 0.3 Å off the site, and 2 O atoms have moved 0.9 Å off their sites.", "At a charge of 0, HSE06 leaves a force of 0.8 eV/Å, net of any in the perfect cell, on an atom of a localised state that misses being stable by 0.44 eV, so that state might gain up to some tenths of an eV by relaxing."]}, "run_times": {"this_property": ["Our DFT code, r²SCAN single point, 2 runs (18 atoms): 11 s (48 k-points) and 30 s (150 k-points) on 4 vCPUs (Intel Xeon 6975P-C).", "Our DFT code, r²SCAN single point with band energies (18 atoms, 48 k-points, bands at 71 k-points): 10 s on 16 vCPUs (AMD EPYC).", "Our DFT code, r²SCAN single point with band energies, 3 runs (18 atoms): from 12 s (48 k-points, bands at 17 k-points) to 40 s (48 k-points, bands at 46 k-points) on 4 vCPUs (Intel Xeon), summing to 71 s.", "Our DFT code, HSE06 single point with band energies (18 atoms, 24 k-points, bands at 7 k-points): 1.7 min on 16 vCPUs (AMD EPYC).", "Our DFT code, r²SCAN DFPT Γ-point phonons, permittivity and Born charges with their ground state (18 atoms, 48 k-points, further k-points of its own for the field's response): 4.5 min on 4 vCPUs (Intel Xeon Platinum 8488C).", "pydefect, finite-size charge corrections, 15 runs: 2 to 4 s each on 4 vCPUs, summing to 34 s.", "Its runs, timed or not, include those on the perfect crystal, and the semilocal search for the defect's structures."]}}